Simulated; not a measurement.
{"material": "amorphous Hf₅₈Al₄₂ oxide", "family": "optical oxide films and glasses", "design": {"base": "Hf", "second": "Al", "second_percent": 42, "third": null, "third_percent": 0, "fourth": null, "fourth_percent": 0}, "nominal_atomic_percent": {"Al": 15.05, "Hf": 20.79, "O": 64.16}, "method": "One cell of this glass, which learned potentials quenched from the melt and DFT then relaxed. One cell's values scatter about the glass's. Springs kept the hot anions from pairing. So fast a quench leaves more disorder than a real glass has, and the composition may really crystallise or unmix. VASP then calculated the cells in r²SCAN+rVV10 at one k-point, without spin. A cell counts as relaxed if no force is over 0.15 eV/Å. A learned potential proposes how the ions follow a strain or a field, and directions in which it slides are pinned. That can leave one cell's modulus a fifth too high. The moduli are Voigt's averages, an upper bound. Neighbours are counted within 1.32 times the cation's usual distance to its three nearest anions, and their means are over the cations. The mean bond length averages each kind of bond's median. The formation energy is from the elements' crystals and molecules, whose runs had their own cutoff and k-meshes, with no correction. The electrons' responses are plain r²SCAN's. The spectrum is of independent electrons on a finer mesh, with the empty bands raised by HSE06's shift. Tauc's line is fitted where α is 30,000 to 200,000 per cm, and no gap is given where it ends well below the cells' lowest transitions. The index is at 633 nm, from ε∞ in a finite field, with that spectrum's dispersion.", "check_against_measurements": {"summary": "Against measurements on dense films and bulk glasses of oxides and oxynitrides, this method's mean error, and its root-mean-square error in a change, were: density 1% low and 5% (45 cases); Young's modulus 18% low and 21% (29 cases); index 1% high and 3% (34 cases); dielectric constant κ 3% low and 37% (76 cases); Tauc gap 13% low and 23% (31 cases, and 1 with no value). Over amorphous materials of all sorts, they were 1% high and 2% for 50 bond lengths, and 1% high and 13% for 53 coordination numbers. No formation energy or thermal conductivity was compared.", "properties": {"density": {"bar": "met", "least_change_taken_as_resolved": "12%"}, "Young's modulus": {"bar": "missed, with an error in a change of 21% (23% among films), against a bar of 11% and 64% for predicting no change", "least_change_taken_as_resolved": "26%"}, "refractive index": {"bar": "missed, with an error in a change of 4.1% among films, against a bar of 3.5% and 19% for predicting no change", "least_change_taken_as_resolved": "7%"}, "dielectric constant κ": {"bar": "missed, with an error in a change of 37% (45% among films), against a bar of 15% and 90% for predicting no change", "least_change_taken_as_resolved": "57%"}, "Tauc gap": {"bar": "missed, with an error in a change of 23%, against a bar of 9% and 39% for predicting no change", "least_change_taken_as_resolved": "26%"}, "mean bond length": {"bar": "missed, with an error in a change of 2.7% among films, against a bar of 2% and 22% for predicting no change", "least_change_taken_as_resolved": "4%"}, "mean coordination number": {"bar": "missed, with an error in a change of 13% (15% among films), against a bar of 10% and 69% for predicting no change", "least_change_taken_as_resolved": "17%"}}}, "atoms_in_the_cell": {"Al": 16, "Hf": 21, "O": 66}, "density_g_per_cm3": 7.434, "youngs_modulus_gpa": 146.534, "mean_coordination": 5.784, "mean_bond_length_angstrom": 2.005, "formation_energy_ev_per_atom": -3.528, "bulk_modulus_gpa": 141.301, "shear_modulus_gpa": 55.206, "failures": [], "structure_from_the_learned_potential": {"cubic_cell_side_angstrom": 10.548, "positions_angstrom": {"Al": [[7.845, 9.119, 7.299], [4.384, 2.239, 8.594], [8.336, 0.812, 3.211], [3.197, 2.015, 0.842], [0.346, 3.008, 0.455], [4.641, 5.229, 8.219], [1.368, 2.051, 8.529], [0.133, 9.901, 7.113], [9.207, 0.63, 9.631], [1.742, 8.532, 4.222], [7.774, 3.14, 10.211], [3.623, 7.305, 9.389], [10.074, 2.545, 4.78], [6.202, 1.083, 0.776], [3.768, 6.122, 4.474], [8.001, 9.022, 0.899]], "Hf": [[9.356, 4.27, 7.319], [2.321, 3.765, 3.453], [5.121, 4.779, 0.616], [4.857, 3.191, 5.752], [7.499, 6.547, 9.295], [2.384, 0.795, 5.649], [10.033, 5.58, 4.166], [7.482, 1.524, 6.881], [7.219, 3.674, 2.836], [1.108, 5.632, 8.645], [1.922, 6.253, 1.391], [5.543, 9.621, 9.156], [0.711, 8.876, 10.479], [3.807, 9.206, 1.754], [4.838, 8.568, 5.898], [9.467, 5.595, 0.879], [6.515, 7.401, 2.783], [9.259, 8.741, 4.418], [6.982, 5.894, 5.694], [0.941, 0.461, 2.537], [5.009, 0.643, 3.804]], "O": [[2.787, 10.25, 3.553], [3.34, 4.518, 5.092], [0.926, 4.709, 0.064], [8.184, 6.995, 4.297], [9.649, 0.78, 2.053], [8.686, 4.755, 5.439], [7.361, 8.537, 8.929], [6.351, 2.969, 0.972], [0.713, 3.662, 8.185], [0.137, 1.641, 9.832], [8.92, 0.18, 7.911], [7.791, 1.339, 10.372], [9.529, 5.98, 9.406], [4.372, 8.432, 7.85], [7.994, 9.048, 2.68], [5.042, 7.676, 1.626], [9.238, 3.5, 0.681], [9.363, 9.634, 10.544], [4.365, 0.811, 1.614], [7.736, 5.629, 7.555], [2.37, 7.974, 2.414], [9.382, 8.756, 6.476], [6.706, 1.163, 2.611], [0.384, 7.269, 4.476], [4.214, 10.44, 5.688], [8.733, 2.555, 3.64], [5.829, 2.51, 7.448], [1.342, 9.58, 5.741], [0.617, 3.961, 4.73], [3.769, 3.523, 1.58], [8.629, 5.117, 2.688], [5.419, 6.438, 9.276], [1.787, 7.27, 9.882], [0.093, 5.842, 7.023], [5.348, 9.238, 3.595], [6.279, 4.139, 4.523], [3.069, 5.576, 2.965], [9.269, 2.44, 6.306], [6.182, 1.625, 5.148], [3.149, 7.657, 5.084], [1.88, 10.187, 0.913], [5.296, 5.067, 6.65], [0.684, 9.323, 8.64], [3.605, 2.173, 4.27], [4.686, 3.861, 9.302], [2.794, 2.037, 9.646], [6.767, 7.938, 6.332], [0.059, 7.244, 1.169], [1.557, 2.346, 1.662], [7.864, 7.229, 0.816], [7.27, 4.885, 10.398], [6.13, 5.387, 2.251], [3.344, 2.223, 7.051], [3.568, 6.002, 0.28], [6.473, 10.313, 7.325], [8.557, 0.083, 4.805], [0.926, 1.539, 4.328], [8.206, 3.009, 8.473], [5.434, 6.767, 4.507], [1.03, 0.975, 7.194], [0.656, 4.995, 2.485], [6.438, 9.808, 0.519], [3.931, 8.895, 10.243], [5.201, 1.003, 9.616], [3.062, 5.97, 8.157], [0.284, 9.345, 3.341]]}}, "structure_relaxed_by_dft": {"cubic_cell_side_angstrom": 10.536, "positions_angstrom": {"Al": [[7.862, 9.088, 7.416], [4.332, 2.185, 8.563], [8.516, 1.169, 2.757], [3.159, 2.083, 0.809], [0.131, 2.836, 0.694], [4.52, 5.16, 8.168], [1.306, 2.044, 8.538], [0.173, 9.882, 7.024], [9.155, 0.691, 9.712], [1.781, 8.469, 4.106], [7.696, 3.158, 10.186], [3.569, 7.249, 9.393], [10.008, 2.363, 4.636], [6.1, 1.057, 0.795], [3.725, 6.055, 4.465], [7.899, 8.899, 0.668]], "Hf": [[9.397, 4.111, 7.189], [2.409, 3.518, 3.522], [5.058, 4.792, 0.532], [4.943, 3.067, 5.709], [7.403, 6.499, 9.077], [2.494, 0.729, 5.598], [9.993, 5.585, 4.149], [7.478, 1.489, 7.063], [7.142, 3.923, 2.751], [0.982, 5.625, 8.647], [1.796, 6.176, 1.379], [5.526, 9.575, 9.176], [0.651, 8.866, 10.444], [3.6, 9.375, 1.666], [4.99, 8.417, 6.006], [9.334, 5.673, 0.842], [6.68, 7.415, 2.956], [9.299, 8.85, 4.234], [6.991, 5.78, 5.781], [0.891, 0.45, 2.63], [5.452, 0.237, 3.975]], "O": [[2.7, 10.164, 3.494], [3.443, 4.384, 5.057], [0.854, 4.631, 0.022], [8.104, 7.121, 4.491], [9.869, 1.318, 1.651], [8.645, 4.693, 5.356], [7.462, 8.575, 9.125], [6.282, 2.993, 1.054], [0.74, 3.642, 8.054], [0.077, 1.708, 9.791], [8.823, 0.165, 8.041], [7.701, 1.373, 10.429], [9.45, 6.075, 9.353], [4.309, 8.398, 7.925], [8.097, 8.891, 2.515], [5.197, 8.827, 2.719], [9.063, 3.611, 0.727], [9.351, 9.713, 0.111], [4.316, 0.852, 1.494], [7.709, 5.221, 7.579], [2.401, 7.899, 2.331], [9.232, 9.074, 6.28], [6.801, 0.96, 2.543], [0.301, 7.338, 4.429], [4.212, 10.206, 5.604], [8.694, 2.811, 3.441], [5.833, 2.506, 7.501], [1.247, 9.59, 5.561], [0.535, 3.913, 4.601], [3.729, 3.58, 1.596], [8.366, 5.504, 2.702], [5.32, 6.359, 9.238], [1.762, 7.244, 9.881], [10.536, 5.793, 6.953], [6.495, 9.281, 4.782], [6.248, 4.126, 4.474], [2.722, 5.506, 3.104], [9.187, 2.295, 6.181], [6.389, 1.529, 5.228], [3.174, 7.635, 5.049], [1.78, 10.248, 0.876], [5.255, 4.982, 6.647], [0.533, 9.161, 8.549], [3.815, 1.996, 4.263], [4.547, 3.815, 9.28], [2.764, 1.985, 9.591], [6.833, 7.557, 6.921], [10.535, 7.279, 1.065], [1.609, 2.349, 1.711], [7.681, 7.144, 0.701], [7.122, 4.858, 10.267], [5.882, 5.613, 2.198], [3.431, 2.093, 6.966], [3.587, 6.114, 0.421], [6.427, 10.182, 7.358], [9.424, 0.471, 4.102], [1.177, 1.69, 4.285], [8.301, 2.879, 8.498], [5.439, 6.731, 4.616], [1.098, 0.912, 7.189], [0.28, 5.085, 2.346], [6.377, 9.788, 0.502], [4.004, 8.735, 10.344], [5.178, 0.966, 9.563], [2.965, 5.921, 8.176], [0.301, 9.182, 2.971]]}}, "run_times": ["melt and quench on the learned potential PET-MAD-S 1.6 (with VASP's single points, to correct its pressure), 4 runs (98 to 103 atoms): 2,919 to 6,478 s each on 4 vCPUs (AMD EPYC, Intel Xeon).", "r²SCAN+rVV10 relaxation in VASP, 6 runs (98 to 103 atoms): 214 to 1,431 s each on 16 vCPUs (AMD EPYC, Intel Xeon).", "r²SCAN response to a field in VASP, 4 runs (98 to 103 atoms): 679 to 1,940 s each on 16 vCPUs (AMD EPYC).", "r²SCAN+rVV10 force constants in VASP, 4 runs (98 to 103 atoms): 515 to 835 s each on 16 vCPUs (AMD EPYC, Intel Xeon).", "r²SCAN+rVV10 elastic constants in VASP, 6 runs (98 to 103 atoms): 656 to 1,142 s each on 16 vCPUs (AMD EPYC, Intel Xeon).", "HSE06 levels in VASP, 4 runs (98 to 103 atoms): 139 to 243 s each on 16 vCPUs (AMD EPYC, Intel Xeon).", "r²SCAN optical spectrum in VASP, 4 runs (98 to 103 atoms): 424 to 606 s each on 16 vCPUs (AMD EPYC, Intel Xeon).", "melt and quench on the learned potential PET-MAD-S 1.6, 2 runs (103 atoms): 4,311 to 4,903 s each on 4 vCPUs (Intel Xeon)."]}